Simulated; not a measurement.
{"formula": "Mg2Pt3O8", "space_group": "C2/m", "property": "point defect", "of": {"defect": "interstitial Mg"}, "method": {"name": "HSE06 supercell at one k-point, with the atoms held where r²SCAN left them after a search in PBEsol, and corrected for its size", "program": "VASP 6.6.1, with our DFT code for the band gap and the permittivities, and pydefect 0.10.1 for the correction"}, "notes": ["Charges from +2 to −2 were calculated, in a supercell of 78 atoms whose images lie 9.6 Å apart. There, at one mean-value k-point, away from Γ, VASP relaxed eleven defect structures with PBEsol, and then, with r²SCAN, the best at each charge that the defect held. A relaxation stops, often at its first step in the second functional, once it is predicted to gain under 4 meV more in the first or 8 meV in the second, and that gain is counted. One that runs out of steps may have up to 50 meV left. The size correction (after Kumagai and Oba) uses a static permittivity of 7.3 to 10.3 by axis.", "Only its likeliest places were calculated, so a lower one may have been missed. Only the nearest neighbours are listed, so longer bonds may be left out.", "In such a compound of Pt, HSE06's gap may be too wide as well as too narrow, and the levels' depths err with it.", "The remaining notes are on the crystal's structure and ground state.", "In our tests on compounds of Rh, Ir, Pd, Pt or Au with oxygen or a halogen, the gap in r²SCAN was typically 30 to 50% narrower than HSE06's, which may itself be too wide."], "caution": "Some of these results are doubtful; see the notes after them.", "values": {"host_band_gap_eV": 3.04, "stable_charges": [2, 1], "further_charges_may_be_stable": true, "transition_levels": [{"charges": "+2/+1", "above_valence_band_eV": 1.36, "below_conduction_band_eV": 1.68}]}, "structure": {"cell": {"a": 9.634, "b": 6.03, "c": 5.297, "beta": 100.75}, "sites": [["Mg", "4i", 0.2976, 0, 0.9202], ["Pt", "2a", 0, 0, 0], ["Pt", "4h", 0, 0.2516, 0.5], ["O", "4i", 0.1046, 0, 0.3645], ["O", "4i", 0.3961, 0, 0.6274], ["O", "8j", 0.1224, 0.2276, 0.8574]], "relaxed_in": "r²SCAN", "starting_structure": "a calculated one from the Alexandria database"}, "ground_state": {"method": "r²SCAN", "program": "our DFT code", "energy_above_hull_meV_per_atom": 35, "magnetic_order": "none"}, "notes_on_the_results": {"notes": ["VASP then ran HSE06 on five of the defect's structures and on the perfect cell, with the atoms held. Those are the states that were stable in r²SCAN or might become so, and the hybrid hasn't tested any other charge. The valence-band top is the perfect cell's highest level, moved by r²SCAN's step from its k-point to the true top, and the gap of 3.0 eV is HSE06's by our DFT code. These values leave out spin–orbit coupling, which widens the ground state's gap by 0.04 eV.", "The study in r²SCAN has these doubts. A charge more negative than 0 would be unusual for this defect, and isn't counted. Whether a charge more negative than +1 is stable isn't known, since that turns on an energy that this method can't give. The hybrid ran only on its structures, so a level beside a charge of −2 isn't settled here either.", "As the Fermi level rises through the gap, the defect's charge seems to go from +2 to +1, then −2. (+2/+1) lies 1.36 eV above the valence-band top and 1.68 eV below the conduction-band bottom. (+1/−2) isn't settled, and came out 1.82 eV above the valence-band top and 1.23 eV below the conduction-band bottom. It takes more than one electron at once (negative U), and there the charge 0 lies 0.04 eV higher and −1 lies 0.13 eV higher.", "Counting from the valence-band top, the study from r²SCAN's energies, in the same gap, has (+2/+1) at 1.38 eV; (+1/−2) at 1.81 eV. Not all of that study's levels are settled.", "At a charge of +2, it has 6 O at 2.05 to 2.34 Å. At a charge of +1, with one unpaired electron and 60% of the atoms' spin on one Pt, it has 6 O at 2.03 to 2.26 Å. At a charge of −2, it has 3 O at 1.91 to 1.95 Å, and one Pt atom has moved 1.2 Å away from it.", "At a charge of −2 the defect has more electrons than its kind usually holds. The extra electrons may be trapped on the host's atoms beside it, and no run shows whether they would be lower if trapped far away.", "The remaining notes are on the crystal's structure and ground state.", "Another structure of this formula, one built by analogy with a form of Ca₂Pt₃O₈, in space group R-3m, lies 8 meV per atom below the crystal."], "on_the_method": {"known_error": "This sort of defect wasn't checked systematically, but donors' levels deeper than 0.1 eV were 0.3 eV from measured ones on average, and anion vacancies' 0.5 eV."}}, "run_times": {"this_property": ["Our DFT code, r²SCAN single point (13 atoms, 72 k-points): 11 s on 4 vCPUs (Intel Xeon).", "Our DFT code, HSE06 single point with band energies (13 atoms, 75 k-points, bands at 6 k-points): 98 s on 16 vCPUs (Intel Xeon).", "Our DFT code, r²SCAN single point with band energies (13 atoms, 135 k-points, bands at 4 k-points): 14 s on 4 vCPUs (Intel Xeon).", "Our DFT code, r²SCAN DFPT Γ-point phonons, permittivity and Born charges with their ground state (13 atoms, 5×5×5 k-mesh, further k-points of its own for the field's response): 51 s on 16 vCPUs (AMD EPYC).", "pydefect, finite-size charge corrections, 18 runs: 2 to 3 s each on 4 vCPUs, summing to 40 s.", "Its runs, timed or not, include those on the perfect crystal, and the semilocal search for the defect's structures."]}}